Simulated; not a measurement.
{"formula": "Ta4Mn3Fe", "space_group": "Pmmm", "property": "magnetic ground state among collinear orders", "method": {"name": "r²SCAN", "program": "dft", "known_error": "On metals of V to Ni other than oxides and halides in our tests, it told rightly whether a magnet has a net moment or is an antiferromagnet in 82 of 96, made strong magnets' net moments 14% too large on average, and gave moments to 13 of 22 that have no magnetic order. Its competing phases and elements may have used any of our builds. Put on one zero, their energies agreed within 0.13 meV per atom in nine of ten, but about one magnetic run in fifty ended in another state."}, "notes": ["The moments are spins alone, and a site's is that within a sphere whose radius is about 0.4 of its atom's shortest bond.", "A label such as Ta2 counts that element's sites, in the structure's order.", "The values with spin–orbit coupling rest on a further run, with no atom moved and the spins started along c. All the others leave it out.", "The polarisation is averaged over about 0.1 eV.", "Moments that are too large can reverse the polarisation's sign, as they do in iron.", "r²SCAN puts the magnetic metals Cr, Fe and Co too low in energy beside many of their compounds, so one that has been made can seem unstable, most of all where that element is among its competing phases.", "In our tests r²SCAN made most magnetic metals' net moments too large, a few by over half. A weak moment can be several times too large, and even a large one may not be real."], "caution": "Some of these results are doubtful; see the notes after them.", "values": {"magnetic_order": "ferromagnetic", "kind_of_order_is_decided_in_this_method": false, "net_moment_μB_per_formula_unit": 0.78, "magnetisation_T": 0.08, "site_moments_μB": {"Ta2": -0.1, "Ta3": -0.05, "Mn1": -0.04, "Mn2": -0.04, "Fe": 1.37}, "spin_polarisation_at_fermi_level_percent": 56, "with_spin_orbit": {"sizes_of_spin_moments_μB": {"Fe": 1.44}, "net_spin_moment_μB_per_formula_unit": 0.91}, "without_it_on_the_same_k_points": {"sizes_of_spin_moments_μB": {"Fe": 1.39}, "net_spin_moment_μB_per_formula_unit": 0.78}, "list_of_orders": [{"order": "parallel spins", "energy_meV_per_magnetic_atom": 0}, {"order": "spins opposed in none of the Fe–Fe pairs at 3.06 Å, none at 4.31 Å and all at 8.60 Å", "energy_meV_per_magnetic_atom": 3.1}, {"order": "spins opposed in half of the Fe–Fe pairs at 3.06 Å, all at 4.31 Å and all at 8.60 Å", "energy_meV_per_magnetic_atom": 35}, {"order": "spins opposed in all of the Fe–Fe pairs at 3.06 Å, all at 4.31 Å and none at 8.60 Å", "energy_meV_per_magnetic_atom": 39}]}, "structure": {"cell": {"a": 3.052, "b": 4.309, "c": 8.606}, "sites": [["Ta", "1a", 0, 0, 0], ["Ta", "1c", 0, 0, 0.5], ["Ta", "2r", 0, 0.5, 0.2488], ["Mn", "1f", 0.5, 0.5, 0], ["Mn", "2s", 0.5, 0, 0.2506], ["Fe", "1h", 0.5, 0.5, 0.5]], "relaxed_in": "r²SCAN", "starting_structure": "a calculated one from the Alexandria database"}, "ground_state": {"method": "r²SCAN", "program": "dft", "energy_above_hull_meV_per_atom": 27}, "notes_on_the_results": {"notes": ["By their coarse meshes of k-points, the list's energies can be several meV off.", "The magnetic order is undecided, since the lowest states are too close to rank with confidence. One of them has opposed spins and no net moment, and the values are for another.", "This is the lowest state found from 20 collinear starts. The list's distances and energies, per Fe, are from rougher runs with fewer k-points, on the structure relaxed from parallel spins. With the two compared states relaxed and with the full k-points, the best other state lies 2.5 meV per Fe higher. The list leaves out further states, from +49 up."]}}